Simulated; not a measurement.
{"subject": "Diffusion of Ag along the Σ7 (321)[-111] symmetric tilt boundary of Cu (fcc)", "series": ["Solutes and the host's own atoms diffusing along the Σ7 (321)[-111] symmetric tilt boundary of Cu (fcc), in which the moving element changes", "Diffusion of Ag along grain boundaries of Cu (fcc), in which the boundary changes", "Diffusion of Ag along the Σ7 (321)[-111] symmetric tilt boundary of metals, in which the host changes"], "method": "Plane-wave PAW r²SCAN, at a cutoff of 450 eV, with no spin–orbit coupling, zero-point energy, tunnelling or entropy. The periodic cell has 200 sites and one defect, 9.1 Å from its images. Its size is fixed, as are the atoms at its second boundary, 12.2 Å away. The perfect crystal's cell has 108 sites, and meshes that are about as dense. A learned potential proposed the defect's forms and the hops between them, some of several atoms at once, within about 4.5 Å of the boundary. An optimiser of ours then relaxed on r²SCAN's forces the forms that might be lowest, and the forms and saddles of the lowest routes, aiming at 0.03 eV/Å, on 4 k-points and with a Gaussian smearing of 0.25 eV. Those runs had no spin. Hops in which atoms pass from site to site in a ring round the cell were left out. Each relaxed hop was traced from end to end, in steps that move no atom by more than about 1 Å, so a short one may have no points but its ends and its top. No frequencies were calculated. Each energy is a single point on 26 k-points, with a search for lower electronic states, extrapolated from a smearing of 0.15 eV. There the program solves a few k-points and interpolates to the rest, and the search's trials take a coarser mesh. The other methods are such single points on r²SCAN's deciding structures, on 26 k-points, scaled to their own volume of Cu: PBEsol (360 eV, lengths × 0.9964) and RPBE (360 eV, lengths × 1.0269). Lengths, charges and moments are r²SCAN's. A route is a chain of hops that carries Ag on without end, at least partly along the named direction, and its migration barrier is its highest point over that defect's lowest form. A guest and its vacancy or extra atom travel together, within about half the cell's width, so routes on which they part are left out. Each activation energy counts from the lowest state in its own cell, so where the boundary binds the mover it can have a higher one than the crystal and still carry more. An activation energy adds the cost of forming that defect from the lowest state of Ag in the same cell, with the host's atoms taken from or given to the perfect crystal.", "known_errors": "In random cases without a gap, a second search, twice as hard and on another potential, changed the easiest direction's value by 0.03 eV on average (2% of the mean value), and by over 0.1 eV in 4 of 32, and the other direction's by 0.02 eV on average (1% of the mean value), and by over 0.1 eV in 3 of 32. In tests, mostly of metals' grain boundaries, a new search in a cell of about twice the area changed the easiest direction's value by 0.15 eV on average (8% of the mean value), and by over 0.1 eV in 7 of 12, and the other direction's by 0.13 eV on average (6% of the mean value), and by over 0.1 eV in 3 of 11. One ordered boundary or interface at 0 K isn't a real one, which is more disordered and has many routes.", "lab_check": "This sort missed its lab check, of activation energies in metals. Differences between guests in one metal were off by 0.41 eV, or 148% of their measured size. Differences between metals' self-diffusion were off by 0.50 eV, or 54% of their measured size. Most guests' measurements are of the triple product, which includes segregation, and were compared with the route's top over the guest in the perfect crystal. The median of three of our higher-energy boundaries stood for a polycrystal. Each was taken in its easiest direction, though a real polycrystal needs the harder ones too.", "clean_boundary": {"method": "r²SCAN", "crystal": "fcc", "sigma": 7, "disorientation_deg": 38.21, "energy_J_m2": 0.951, "excess_volume_A": 0.25, "work_of_separation_J_m2": 2.79, "roomiest_hole_radius_A": 1.97, "roomiest_hole_radius_in_the_bulk_A": 1.79, "repeat_in_coincidence_cells": 1, "found_by": "A search of 1,609 trials on interatomic potentials, ranked by the learned PET-MAD, varied the grains' slide, the boundary's number of atoms and its repeat, at the crystal's composition. r²SCAN relaxed the lowest candidates, and this is the lowest of those that ended soundly, or the simplest that ties with it."}, "in_the_perfect_crystal": [{"defect": "Ag on a site", "searched": {"PET-MAD": {"starts": 5, "forms": 1}, "r²SCAN": {"forms": 1}}, "forms": [{"form": "A", "Ag": {"neighbours_A": {"Cu": [2.59, 2.59, 2.59, 2.59, 2.59, 2.59, 2.59, 2.59, 2.59, 2.59, 2.59, 2.59]}, "next_atom_beyond_those_A": 3.57, "Voronoi_volume_A3": 12.3, "from_the_nearest_Cu_site_A": 0.0, "Bader_charge_e": -0.17}, "over_the_lowest_form_eV": {"r²SCAN": 0.0}}], "lowest_form_over_the_lowest_state_of_Ag_here_eV": {"r²SCAN": 0.0, "PBEsol": 0.0, "RPBE": 0.0}}, {"defect": "Ag in place of Cu, with one Cu vacancy", "searched": {"PET-MAD": {"starts": 20, "forms": 6, "paths": 13}, "r²SCAN": {"forms": 2, "paths": 2, "further_tops_looked_at": 1}}, "forms": [{"form": "A", "Ag": {"neighbours_A": {"Cu": [2.55, 2.55, 2.55, 2.55, 2.59, 2.59, 2.63, 2.64, 2.64, 2.64, 2.69]}, "next_atom_beyond_those_A": 3.43, "Voronoi_volume_A3": 13.5, "from_the_nearest_Cu_site_A": 0.14, "Bader_charge_e": -0.15}, "emptiest_Cu_site_before_it_was_emptied": {"neighbours_A": {"Cu": [2.53, 2.53, 2.53, 2.53, 2.53, 2.53, 2.53, 2.53, 2.53, 2.53, 2.53, 2.53]}, "next_atom_beyond_those_A": 3.58, "Voronoi_volume_A3": 11.4}, "nearest_atom_to_that_site_now_A": 2.38, "Ag_to_that_A": 2.38, "over_the_lowest_form_eV": {"r²SCAN": 0.0}}, {"form": "B", "Ag": {"neighbours_A": {"Cu": [2.58, 2.59, 2.59, 2.59, 2.59, 2.59, 2.6, 2.6, 2.6, 2.6, 2.6, 2.6]}, "next_atom_beyond_those_A": 3.56, "Voronoi_volume_A3": 12.3, "from_the_nearest_Cu_site_A": 0.02, "Bader_charge_e": -0.17}, "emptiest_Cu_site_before_it_was_emptied": {"neighbours_A": {"Cu": [2.53, 2.53, 2.53, 2.53, 2.53, 2.53, 2.53, 2.53, 2.53, 2.53, 2.53, 2.53]}, "next_atom_beyond_those_A": 3.58, "Voronoi_volume_A3": 11.4}, "nearest_atom_to_that_site_now_A": 2.45, "Ag_to_that_A": 4.36, "over_the_lowest_form_eV": {"r²SCAN": 0.15}}], "lowest_form_over_the_lowest_state_of_Ag_here_eV": {"r²SCAN": 1.0, "PBEsol": 1.11, "RPBE": 0.87}, "main_hops": [{"hop": 1, "between_forms": ["A", "A"], "atoms_that_move_A": [["Ag", 2.24]], "Ag_at_the_top": {"neighbours_A": {"Cu": [2.44, 2.44, 2.44, 2.44, 2.77, 2.77, 2.77, 2.77]}, "next_atom_beyond_those_A": 3.3, "Voronoi_volume_A3": 15.3, "Bader_charge_e": -0.05}, "top_over_its_two_ends_eV": {"r²SCAN": [0.63, 0.63]}, "top_over_the_lowest_form_eV": {"r²SCAN": 0.63}}, {"hop": 2, "between_forms": ["A", "B"], "atoms_that_move_A": [["Cu", 2.43]], "Cu_at_the_top": {"neighbours_A": {"Cu": [2.34, 2.34, 2.34, 2.34]}, "next_atom_beyond_those_A": 2.72, "Voronoi_volume_A3": 14.4, "Bader_charge_e": 0.08}, "top_over_its_two_ends_eV": {"r²SCAN": [0.8, 0.65]}, "top_over_the_lowest_form_eV": {"r²SCAN": 0.8}}], "lowest_route_in_any_direction": {"hops_in_a_repeat": 7, "repeat_A": 2.53, "highest_hop": 2, "migration_barrier_eV": {"r²SCAN": 0.8, "PBEsol": 0.81, "RPBE": 0.69}}}, {"defect": "Ag as an interstitial, or on a site beside an interstitial Cu atom", "not_calculated": "The learned potential put this defect's forms, and any routes that it found, over 1 eV above another's."}], "at_the_boundary": [{"defect": "Ag on a site", "searched": {"PET-MAD": {"starts": 35, "forms": 19}, "r²SCAN": {"forms": 1}}, "forms": [{"form": "A", "Ag": {"height_A": 0.67, "neighbours_A": {"Cu": [2.57, 2.63, 2.64, 2.65, 2.65, 2.65, 2.68, 2.7, 2.75, 2.86, 2.91, 2.92, 3.08]}, "next_atom_beyond_those_A": 3.3, "Voronoi_volume_A3": 14.2, "from_the_nearest_Cu_site_A": 0.14, "Bader_charge_e": -0.07}, "over_the_lowest_form_eV": {"r²SCAN": 0.0}}], "lowest_form_over_the_lowest_state_of_Ag_here_eV": {"r²SCAN": 0.0, "PBEsol": 0.0, "RPBE": 0.0}}, {"defect": "Ag in place of Cu, with one Cu vacancy", "searched": {"PET-MAD": {"starts": 292, "forms": 233, "paths": 239}, "r²SCAN": {"forms": 7, "paths": 6, "further_tops_looked_at": 1}}, "forms": [{"form": "A", "Ag": {"height_A": 0.56, "neighbours_A": {"Cu": [2.57, 2.58, 2.68, 2.73, 2.75, 2.75, 2.75, 2.77, 2.78, 2.89, 2.94, 2.95, 3.01, 3.13]}, "next_atom_beyond_those_A": 3.51, "Voronoi_volume_A3": 14.9, "from_the_nearest_Cu_site_A": 0.34, "Bader_charge_e": -0.06}, "emptiest_Cu_site_before_it_was_emptied": {"height_A": 0.41, "neighbours_A": {"Cu": [2.31, 2.35, 2.36, 2.4, 2.44, 2.45, 2.46, 2.48, 2.61, 2.81]}, "next_atom_beyond_those_A": 3.28, "Voronoi_volume_A3": 11.3}, "nearest_atom_to_that_site_now_A": 1.99, "Ag_to_that_A": 2.21, "over_the_lowest_form_eV": {"r²SCAN": 0.0}}, {"form": "B", "Ag": {"height_A": 0.63, "neighbours_A": {"Cu": [2.49, 2.51, 2.56, 2.61, 2.75, 2.78, 2.8, 2.84, 2.94, 3.01]}, "next_atom_beyond_those_A": 3.14, "Voronoi_volume_A3": 15.5, "from_the_nearest_Cu_site_A": 0.81, "Bader_charge_e": -0.05}, "emptiest_Cu_site_before_it_was_emptied": {"height_A": 0.66, "neighbours_A": {"Cu": [2.36, 2.43, 2.44, 2.45, 2.45, 2.5, 2.51, 2.51, 2.61, 2.69, 2.82]}, "next_atom_beyond_those_A": 3.4, "Voronoi_volume_A3": 11.8}, "nearest_atom_to_that_site_now_A": 1.73, "Ag_to_that_A": 1.73, "over_the_lowest_form_eV": {"r²SCAN": 0.53}}, {"form": "C", "Ag": {"height_A": 0.63, "neighbours_A": {"Cu": [2.41, 2.51, 2.54, 2.54, 2.56, 2.57, 2.59, 2.59, 2.79, 2.79]}, "next_atom_beyond_those_A": 3.36, "Voronoi_volume_A3": 13.4, "from_the_nearest_Cu_site_A": 0.05, "Bader_charge_e": -0.2}, "emptiest_Cu_site_before_it_was_emptied": {"height_A": 0.41, "neighbours_A": {"Cu": [2.31, 2.35, 2.36, 2.4, 2.44, 2.45, 2.46, 2.48, 2.61, 2.81]}, "next_atom_beyond_those_A": 3.28, "Voronoi_volume_A3": 11.3}, "nearest_atom_to_that_site_now_A": 1.98, "Ag_to_that_A": 2.59, "over_the_lowest_form_eV": {"r²SCAN": 0.64}}], "lowest_form_over_the_lowest_state_of_Ag_here_eV": {"r²SCAN": 0.16, "PBEsol": 0.2, "RPBE": 0.14}, "main_hops": [{"hop": 1, "between_forms": ["one that isn't listed", "one that isn't listed"], "atoms_that_move_A": [["Cu", 2.36], ["Cu", 2.27]], "Cu_at_the_top": {"height_A": 0.46, "neighbours_A": {"Cu": [2.36, 2.38, 2.51, 2.55, 2.57, 2.61, 2.76, 2.87], "Ag": [2.65]}, "next_atom_beyond_those_A": 3.09, "Voronoi_volume_A3": 14.1, "Bader_charge_e": 0.04}, "top_over_the_lowest_form_eV": {"r²SCAN": 1.05}}, {"hop": 2, "between_forms": ["one that isn't listed", "one that isn't listed"], "atoms_that_move_A": [["Cu", 2.44], ["Cu", 2.41]], "Cu_at_the_top": {"height_A": 0.35, "neighbours_A": {"Cu": [2.31, 2.39, 2.43, 2.48, 2.53, 2.56, 2.59, 2.64, 2.68, 2.96]}, "next_atom_beyond_those_A": 3.39, "Voronoi_volume_A3": 12.8, "Bader_charge_e": -0.0}, "top_over_the_lowest_form_eV": {"r²SCAN": 1.08}}, {"hop": 3, "between_forms": ["B", "C"], "atoms_that_move_A": [["Cu", 2.41], ["Cu", 1.94], ["Ag", 1.76]], "Ag_at_the_top": {"height_A": 0.69, "neighbours_A": {"Cu": [2.44, 2.5, 2.51, 2.55, 2.55, 2.58, 2.61, 2.63, 2.74, 3.0]}, "next_atom_beyond_those_A": 3.26, "Voronoi_volume_A3": 13.7, "Bader_charge_e": -0.18}, "top_over_its_two_ends_eV": {"r²SCAN": [0.62, 0.5]}, "top_over_the_lowest_form_eV": {"r²SCAN": 1.14}}], "lowest_route_along_[-111]": {"hops_in_a_repeat": 6, "repeat_A": {"[-111]": 2.06, "[1-45]": 3.86}, "highest_hop": 3, "migration_barrier_eV": {"r²SCAN": 1.14, "PBEsol": 1.18, "RPBE": 0.98}}, "lowest_route_along_[1-45]": {"hops_in_a_repeat": 6, "repeat_A": {"[-111]": 2.06, "[1-45]": 3.86}, "highest_hop": 3, "migration_barrier_eV": {"r²SCAN": 1.14, "PBEsol": 1.18, "RPBE": 0.98}}}, {"defect": "Ag as an interstitial, or on a site beside an interstitial Cu atom", "searched": {"PET-MAD": {"starts": 248, "forms": 66, "paths": 384}, "r²SCAN": {"forms": 4, "paths": 3, "further_tops_looked_at": 1}}, "forms": [{"form": "A", "Ag": {"height_A": 0.62, "neighbours_A": {"Cu": [2.58, 2.63, 2.63, 2.65, 2.65, 2.67, 2.69, 2.72, 2.74, 2.92, 2.96, 2.97, 3.09, 3.23, 3.36, 3.36]}, "next_atom_beyond_those_A": 3.86, "Voronoi_volume_A3": 14.3, "from_the_nearest_Cu_site_A": 0.19, "Bader_charge_e": -0.07}, "Cu_atom_farthest_off_a_site": {"height_A": 0.65, "neighbours_A": {"Cu": [2.2, 2.3, 2.31, 2.41, 2.43, 2.46, 2.47, 2.51, 2.6, 2.67]}, "next_atom_beyond_those_A": 3.13, "Voronoi_volume_A3": 10.8, "from_the_nearest_Cu_site_A": 1.49}, "Ag_to_that_A": 4.52, "host_atoms_well_off_their_sites": 2, "over_the_lowest_form_eV": {"r²SCAN": 0.0}}, {"form": "B", "Ag": {"height_A": 1.61, "neighbours_A": {"Cu": [2.47, 2.56, 2.59, 2.6, 2.6, 2.61, 2.61, 2.63, 2.66, 2.67, 2.68]}, "next_atom_beyond_those_A": 3.38, "Voronoi_volume_A3": 13.2, "from_the_nearest_Cu_site_A": 0.1, "Bader_charge_e": -0.15}, "Cu_atom_farthest_off_a_site": {"height_A": 0.64, "neighbours_A": {"Cu": [2.21, 2.3, 2.31, 2.39, 2.45, 2.48, 2.5, 2.51, 2.59, 2.64]}, "next_atom_beyond_those_A": 3.14, "Voronoi_volume_A3": 11.0, "from_the_nearest_Cu_site_A": 1.48}, "Ag_to_that_A": 3.38, "host_atoms_well_off_their_sites": 2, "over_the_lowest_form_eV": {"r²SCAN": 0.46}}, {"form": "C", "Ag": {"height_A": 1.61, "neighbours_A": {"Cu": [2.48, 2.55, 2.57, 2.58, 2.6, 2.61, 2.63, 2.64, 2.65, 2.66, 2.68]}, "next_atom_beyond_those_A": 3.26, "Voronoi_volume_A3": 13.1, "from_the_nearest_Cu_site_A": 0.07, "Bader_charge_e": -0.15}, "Cu_atom_farthest_off_a_site": {"height_A": 0.63, "neighbours_A": {"Cu": [2.21, 2.3, 2.33, 2.39, 2.44, 2.44, 2.45, 2.53, 2.54, 2.77]}, "next_atom_beyond_those_A": 3.17, "Voronoi_volume_A3": 10.9, "from_the_nearest_Cu_site_A": 1.49}, "Ag_to_that_A": 3.26, "host_atoms_well_off_their_sites": 2, "over_the_lowest_form_eV": {"r²SCAN": 0.48}}, {"form": "D", "Ag": {"height_A": 1.44, "neighbours_A": {"Cu": [2.31, 2.46, 2.47, 2.48, 2.53, 2.57, 2.6, 2.73, 2.76, 2.77]}, "next_atom_beyond_those_A": 3.04, "Voronoi_volume_A3": 12.8, "from_the_nearest_Cu_site_A": 0.63, "Bader_charge_e": -0.15}, "Cu_atom_farthest_off_a_site": {"height_A": 0.81, "neighbours_A": {"Cu": [2.24, 2.26, 2.37, 2.42, 2.45, 2.48, 2.57, 2.6, 2.76], "Ag": [2.31]}, "next_atom_beyond_those_A": 3.03, "Voronoi_volume_A3": 10.8, "from_the_nearest_Cu_site_A": 1.68}, "Ag_to_that_A": 2.31, "host_atoms_well_off_their_sites": 1, "over_the_lowest_form_eV": {"r²SCAN": 0.83}}], "lowest_form_over_the_lowest_state_of_Ag_here_eV": {"r²SCAN": 0.45, "PBEsol": 0.48, "RPBE": 0.41}, "main_hops": [{"hop": 1, "between_forms": ["B", "D"], "atoms_that_move_A": [["Cu", 2.64], ["Ag", 2.47], ["Cu", 1.49], ["Cu", 1.48]], "Ag_at_the_top": {"height_A": 1.48, "neighbours_A": {"Cu": [2.38, 2.39, 2.5, 2.57, 2.6, 2.64, 2.67, 2.7, 2.75]}, "next_atom_beyond_those_A": 3.05, "Voronoi_volume_A3": 13.6, "Bader_charge_e": -0.12}, "top_over_its_two_ends_eV": {"r²SCAN": [0.71, 0.33]}, "top_over_the_lowest_form_eV": {"r²SCAN": 1.16}}, {"hop": 2, "between_forms": ["D", "C"], "atoms_that_move_A": [["Cu", 2.55], ["Ag", 2.4], ["Cu", 1.52], ["Cu", 1.48]], "Ag_at_the_top": {"height_A": 1.38, "neighbours_A": {"Cu": [2.36, 2.37, 2.48, 2.53, 2.6, 2.64, 2.72, 2.76, 2.91]}, "next_atom_beyond_those_A": 2.96, "Voronoi_volume_A3": 13.7, "Bader_charge_e": -0.11}, "top_over_its_two_ends_eV": {"r²SCAN": [0.34, 0.69]}, "top_over_the_lowest_form_eV": {"r²SCAN": 1.17}}, {"hop": 3, "between_forms": ["B", "C"], "atoms_that_move_A": [["Cu", 2.37], ["Cu", 2.3], ["Cu", 0.95], ["Cu", 0.94]], "Cu_at_the_top": {"height_A": 0.65, "neighbours_A": {"Cu": [2.26, 2.28, 2.28, 2.49, 2.52, 2.52, 2.61], "Ag": [2.62]}, "next_atom_beyond_those_A": 3.01, "Voronoi_volume_A3": 12.7, "Bader_charge_e": 0.01}, "top_over_its_two_ends_eV": {"r²SCAN": [0.79, 0.76]}, "top_over_the_lowest_form_eV": {"r²SCAN": 1.24}}], "lowest_route_along_[-111]": {"hops_in_a_repeat": 3, "repeat_A": {"[-111]": 2.06, "[1-45]": 3.86}, "highest_hop": 3, "migration_barrier_eV": {"r²SCAN": 1.24, "PBEsol": 1.29, "RPBE": 1.08}}, "lowest_route_along_[1-45]": {"hops_in_a_repeat": 3, "repeat_A": {"[-111]": 2.06, "[1-45]": 3.86}, "highest_hop": 3, "migration_barrier_eV": {"r²SCAN": 1.24, "PBEsol": 1.29, "RPBE": 1.08}}}], "result": {"in the perfect crystal": {"carried_in_r²SCAN_by": "Ag in place of Cu, with one Cu vacancy", "activation_energy_eV": {"r²SCAN": 1.8, "PBEsol": 1.92, "RPBE": 1.56}}, "along [-111]": {"carried_in_r²SCAN_by": "Ag in place of Cu, with one Cu vacancy", "activation_energy_eV": {"r²SCAN": 1.31, "PBEsol": 1.37, "RPBE": 1.11}}, "along [1-45]": {"carried_in_r²SCAN_by": "Ag in place of Cu, with one Cu vacancy", "activation_energy_eV": {"r²SCAN": 1.31, "PBEsol": 1.37, "RPBE": 1.11}}, "segregation_energy_eV_negative_if_bound": {"r²SCAN": -0.56, "PBEsol": -0.54, "RPBE": -0.47}, "easiest_top_over_the_lowest_state_in_the_perfect_crystal_eV": {"r²SCAN": 0.75, "PBEsol": 0.83, "RPBE": 0.65}, "easiest_direction_less_the_perfect_crystal_eV": {"r²SCAN": -0.49, "PBEsol": -0.55, "RPBE": -0.44}, "agreement": "The methods agree on the sign. In r²SCAN, PBEsol and RPBE the activation energy is lower along the boundary. They span 0.11 eV, or 20% of the largest.", "with_the_segregation_energy_counted": {"about": "That difference plus the segregation energy is the change in the activation energy of the flux of Ag, while it's dilute and in equilibrium with the perfect crystal. A strongly bound one soon fills its sites, and then gains less.", "easiest_direction_less_the_perfect_crystal_eV": {"r²SCAN": -1.05, "PBEsol": -1.09, "RPBE": -0.91}, "agreement": "The methods agree on the sign. In r²SCAN, PBEsol and RPBE that flux has a lower activation energy along the boundary. They span 0.18 eV, or 17% of the largest."}, "log10_rates": {"about": "The common logarithm of (kT/h) exp(−E/kT), per second, with that activation energy as E. The prefactor is assumed, and entropies and correlation are left out, so it may be off by a few powers of ten.", "at_100_C": {"easiest direction": {"r²SCAN": -4.8, "PBEsol": -5.6, "RPBE": -2.1, "spread": 3.5}, "perfect crystal": {"r²SCAN": -11.4, "PBEsol": -13.0, "RPBE": -8.2, "spread": 4.8}}, "at_400_C": {"easiest direction": {"r²SCAN": 3.3, "PBEsol": 2.9, "RPBE": 4.8, "spread": 1.9}, "perfect crystal": {"r²SCAN": -0.3, "PBEsol": -1.2, "RPBE": 1.5, "spread": 2.7}}}}, "structures": {"of": "Ag in place of Cu, with one Cu vacancy, at the boundary, relaxed in r²SCAN", "cell_A": [[8.2576, -3.8621, 0.0], [8.2576, 7.7243, 0.0], [0.0, 0.0, 24.3917]], "boundary_at_z_A": 12.2, "symbols": "Cu Cu Cu Cu Cu Cu Cu Cu Cu Cu Cu Cu Cu Cu Cu Cu Cu Cu Cu Cu Cu Cu Cu Cu Cu Cu Cu Cu Cu Cu Cu Cu Cu Cu Cu Cu Cu Cu Cu Cu Cu Cu Cu Cu Cu Cu Cu Cu Cu Cu Cu Cu Cu Cu Cu Cu Cu Cu Cu Cu Cu Cu Cu Cu Cu Cu Cu Cu Cu Cu Cu Cu Cu Cu Cu Cu Cu Cu Cu Cu Cu Cu Cu Cu Cu Cu Cu Cu Cu Cu Cu Cu Cu Cu Cu Cu Cu Cu Cu Cu Cu Cu Cu Cu Cu Cu Cu Cu Cu Cu Cu Cu Cu Cu Cu Cu Cu Cu Cu Cu Cu Cu Cu Cu Cu Cu Cu Cu Cu Cu Cu Cu Cu Cu Cu Cu Cu Cu Cu Cu Cu Cu Cu Cu Cu Cu Cu Cu Cu Cu Cu Cu Cu Cu Cu Cu Cu Cu Cu Cu Cu Cu Cu Cu Cu Cu Cu Cu Cu Cu Cu Cu Cu Cu Cu Cu Cu Cu Cu Cu Cu Cu Cu Cu Cu Cu Cu Cu Cu Cu Cu Cu Cu Cu Cu Cu Cu Cu Ag", "lowest_form_A": [[3.16, 2.96, 0.66], [1.23, 4.42, 1.05], [1.23, 1.7, 1.67], [-0.83, 3.09, 1.84], [2.9, 2.94, 22.71], [2.79, 5.34, 23.58], [-1.18, 4.05, 23.87], [0.8, 2.63, 23.99], [9.36, 2.96, 0.66], [7.43, 4.42, 1.05], [7.43, 1.7, 1.67], [5.36, 3.09, 1.84], [9.1, 2.94, 22.71], [8.98, 5.34, 23.58], [5.01, 4.05, 23.87], [6.99, 2.63, 23.99], [7.29, 6.82, 0.66], [5.36, 8.28, 1.05], [5.36, 5.57, 1.67], [3.3, 6.95, 1.84], [7.03, 6.8, 22.71], [6.92, 9.2, 23.58], [2.94, 7.92, 23.87], [4.93, 6.49, 23.99], [13.49, 6.82, 0.66], [11.56, 8.28, 1.05], [11.56, 5.57, 1.67], [9.49, 6.95, 1.84], [13.23, 6.8, 22.71], [13.11, 9.2, 23.58], [9.14, 7.92, 23.87], [11.12, 6.49, 23.99], [3.3, 4.55, 2.51], [1.25, 5.95, 3.01], [1.21, 3.45, 3.42], [-0.85, 4.78, 3.96], [-0.84, 2.34, 4.38], [3.27, 3.73, 4.9], [1.21, 5.1, 5.38], [1.2, 2.61, 5.82], [-0.87, 3.97, 6.33], [3.25, 5.38, 6.83], [1.2, 6.78, 7.28], [1.18, 4.26, 7.77], [1.17, 1.78, 8.19], [-0.9, 3.14, 8.74], [3.21, 4.58, 9.26], [1.18, 5.97, 9.6], [1.15, 3.36, 10.15], [-0.92, 4.82, 10.52], [3.2, 3.72, 11.69], [1.19, 5.11, 11.77], [-1.12, 4.79, 12.87], [0.91, 3.33, 13.28], [0.86, 6.01, 13.87], [2.92, 4.61, 14.08], [-1.2, 3.15, 14.65], [0.86, 1.78, 15.22], [0.86, 4.27, 15.63], [2.92, 2.94, 16.16], [2.92, 5.4, 16.56], [-1.22, 3.99, 17.07], [0.85, 2.63, 17.58], [0.85, 5.11, 18.01], [2.91, 3.75, 18.51], [-1.21, 2.35, 19.0], [0.85, 0.96, 19.46], [0.84, 3.47, 19.95], [0.85, 5.96, 20.38], [2.9, 4.59, 20.9], [-1.2, 3.16, 21.45], [0.83, 1.77, 21.79], [0.84, 4.36, 22.32], [9.49, 4.54, 2.51], [7.44, 5.94, 3.01], [7.4, 3.45, 3.42], [5.35, 4.79, 3.96], [5.35, 2.34, 4.39], [9.47, 3.72, 4.9], [7.41, 5.1, 5.38], [7.39, 2.62, 5.83], [5.33, 3.99, 6.34], [9.46, 5.37, 6.82], [7.38, 6.77, 7.26], [7.39, 4.27, 7.77], [7.36, 1.78, 8.19], [5.31, 3.16, 8.73], [9.43, 4.59, 9.28], [7.38, 5.99, 9.61], [7.36, 3.38, 10.13], [5.29, 4.84, 10.52], [5.4, 2.44, 11.43], [9.4, 3.68, 11.68], [7.41, 5.09, 11.78], [5.08, 4.82, 12.86], [7.04, 3.32, 13.26], [7.04, 6.03, 13.86], [9.09, 4.62, 14.06], [4.99, 3.18, 14.68], [7.03, 1.77, 15.21], [7.06, 4.28, 15.62], [9.12, 2.94, 16.14], [9.12, 5.38, 16.57], [4.99, 4.01, 17.07], [7.04, 2.63, 17.56], [7.05, 5.11, 18.01], [9.11, 3.75, 18.5], [4.98, 2.35, 18.98], [7.04, 0.96, 19.45], [7.04, 3.47, 19.94], [7.05, 5.96, 20.38], [9.1, 4.58, 20.9], [4.99, 3.16, 21.44], [7.02, 1.76, 21.79], [7.03, 4.36, 22.32], [7.42, 8.41, 2.5], [5.37, 9.81, 3.02], [5.34, 7.31, 3.42], [3.29, 8.65, 3.96], [3.29, 6.2, 4.4], [7.4, 7.59, 4.89], [5.34, 8.96, 5.4], [5.33, 6.48, 5.84], [3.27, 7.84, 6.35], [7.38, 9.24, 6.81], [5.31, 10.62, 7.32], [5.32, 8.13, 7.82], [5.31, 5.66, 8.22], [3.27, 7.02, 8.78], [7.34, 8.43, 9.25], [5.31, 9.81, 9.75], [5.32, 7.32, 10.29], [3.27, 8.68, 10.57], [3.34, 6.28, 11.42], [7.35, 7.49, 11.72], [5.08, 9.8, 13.57], [3.0, 8.61, 12.87], [5.09, 7.32, 12.97], [7.1, 8.46, 14.1], [2.95, 7.02, 14.65], [4.97, 5.68, 15.17], [5.02, 8.14, 15.5], [7.06, 6.8, 16.15], [7.05, 9.25, 16.58], [2.94, 7.86, 17.05], [4.99, 6.5, 17.54], [4.99, 8.98, 17.97], [7.04, 7.61, 18.51], [2.92, 6.22, 18.98], [4.98, 4.83, 19.45], [4.97, 7.33, 19.94], [4.98, 9.82, 20.37], [7.03, 8.45, 20.91], [2.93, 7.02, 21.44], [4.96, 5.63, 21.79], [4.97, 8.22, 22.32], [13.62, 8.41, 2.51], [11.57, 9.81, 3.01], [11.53, 7.31, 3.42], [9.48, 8.65, 3.95], [9.48, 6.2, 4.39], [13.59, 7.58, 4.91], [11.53, 8.96, 5.37], [11.52, 6.47, 5.84], [9.46, 7.84, 6.32], [13.57, 9.24, 6.82], [11.51, 10.64, 7.26], [11.5, 8.13, 7.76], [11.51, 5.64, 8.23], [9.44, 7.01, 8.71], [13.53, 8.43, 9.26], [11.5, 9.84, 9.58], [11.47, 7.25, 10.14], [9.39, 8.63, 10.52], [9.57, 6.25, 11.45], [13.41, 7.63, 11.68], [11.46, 9.03, 11.76], [9.26, 8.59, 12.89], [11.24, 7.16, 13.21], [11.21, 9.86, 13.89], [13.24, 8.45, 14.07], [9.14, 7.01, 14.7], [11.2, 5.64, 15.16], [11.19, 8.12, 15.62], [13.25, 6.77, 16.04], [13.23, 9.24, 16.56], [9.12, 7.86, 17.09], [11.19, 6.49, 17.54], [11.18, 8.97, 18.01], [13.24, 7.6, 18.47], [9.12, 6.22, 18.99], [11.18, 4.82, 19.44], [11.17, 7.33, 19.94], [11.17, 9.82, 20.38], [13.22, 8.44, 20.89], [9.12, 7.02, 21.44], [11.15, 5.63, 21.78], [11.16, 8.22, 22.32], [-0.96, 2.33, 11.64]], "top_of_the_easiest_route_A": [[3.16, 2.96, 0.66], [1.23, 4.42, 1.05], [1.23, 1.7, 1.67], [-0.83, 3.09, 1.84], [2.9, 2.94, 22.71], [2.79, 5.34, 23.58], [-1.18, 4.05, 23.87], [0.8, 2.63, 23.99], [9.36, 2.96, 0.66], [7.43, 4.42, 1.05], [7.43, 1.7, 1.67], [5.36, 3.09, 1.84], [9.1, 2.94, 22.71], [8.98, 5.34, 23.58], [5.01, 4.05, 23.87], [6.99, 2.63, 23.99], [7.29, 6.82, 0.66], [5.36, 8.28, 1.05], [5.36, 5.57, 1.67], [3.3, 6.95, 1.84], [7.03, 6.8, 22.71], [6.92, 9.2, 23.58], [2.94, 7.92, 23.87], [4.93, 6.49, 23.99], [13.49, 6.82, 0.66], [11.56, 8.28, 1.05], [11.56, 5.57, 1.67], [9.49, 6.95, 1.84], [13.23, 6.8, 22.71], [13.11, 9.2, 23.58], [9.14, 7.92, 23.87], [11.12, 6.49, 23.99], [3.31, 4.54, 2.5], [1.26, 5.94, 3.01], [1.23, 3.45, 3.42], [-0.81, 4.78, 3.95], [-0.8, 2.33, 4.39], [3.31, 3.72, 4.89], [1.26, 5.08, 5.39], [1.26, 2.61, 5.83], [-0.8, 3.96, 6.33], [3.32, 5.36, 6.8], [1.26, 6.74, 7.3], [1.28, 4.25, 7.81], [1.26, 1.79, 8.21], [-0.77, 3.12, 8.73], [3.33, 4.56, 9.25], [1.32, 5.93, 9.72], [1.28, 3.44, 10.29], [-0.78, 4.79, 10.47], [-0.74, 2.33, 11.27], [3.28, 3.73, 11.71], [1.31, 5.36, 12.17], [0.87, 3.22, 13.04], [-0.23, 7.04, 13.57], [2.93, 4.61, 14.01], [-1.25, 3.16, 14.76], [0.77, 1.86, 15.18], [0.83, 4.37, 15.41], [2.83, 2.98, 16.15], [2.84, 5.43, 16.51], [-1.26, 4.0, 17.1], [0.78, 2.67, 17.54], [0.81, 5.14, 17.93], [2.86, 3.78, 18.51], [-1.27, 2.36, 18.99], [0.79, 0.98, 19.47], [0.8, 3.49, 19.93], [0.82, 5.97, 20.35], [2.87, 4.6, 20.9], [-1.23, 3.17, 21.43], [0.8, 1.78, 21.79], [0.83, 4.36, 22.32], [9.5, 4.54, 2.51], [7.46, 5.94, 3.01], [7.43, 3.44, 3.42], [5.38, 4.78, 3.95], [5.39, 2.33, 4.38], [9.5, 3.71, 4.9], [7.45, 5.09, 5.36], [7.45, 2.6, 5.81], [5.39, 3.97, 6.32], [9.51, 5.36, 6.79], [7.45, 6.74, 7.28], [7.46, 4.25, 7.74], [7.47, 1.76, 8.18], [5.41, 3.14, 8.72], [9.52, 4.56, 9.2], [7.48, 5.9, 9.65], [7.48, 3.36, 10.11], [5.4, 4.8, 10.56], [5.43, 2.38, 11.22], [9.58, 3.79, 11.57], [7.49, 4.93, 11.89], [5.29, 4.52, 12.92], [7.06, 6.02, 13.9], [9.32, 5.1, 13.71], [4.92, 3.12, 14.78], [6.94, 1.79, 15.29], [6.98, 4.28, 15.6], [9.02, 2.96, 16.0], [9.04, 5.4, 16.53], [4.92, 4.02, 17.1], [6.99, 2.66, 17.58], [6.99, 5.13, 18.01], [9.06, 3.76, 18.45], [4.93, 2.37, 19.02], [7.0, 0.98, 19.45], [7.01, 3.48, 19.94], [7.01, 5.96, 20.39], [9.07, 4.58, 20.89], [4.97, 3.17, 21.45], [7.0, 1.77, 21.79], [7.02, 4.36, 22.33], [7.44, 8.4, 2.51], [5.39, 9.8, 3.01], [5.36, 7.31, 3.42], [3.31, 8.64, 3.95], [3.32, 6.19, 4.38], [7.44, 7.58, 4.9], [5.38, 8.95, 5.37], [5.38, 6.46, 5.82], [3.32, 7.83, 6.32], [7.45, 9.22, 6.81], [5.4, 10.62, 7.27], [5.39, 8.11, 7.75], [5.39, 5.62, 8.2], [3.33, 6.99, 8.71], [7.43, 8.39, 9.24], [5.41, 9.81, 9.6], [5.39, 7.22, 10.11], [3.36, 8.69, 10.47], [3.42, 6.26, 11.3], [7.38, 7.42, 11.68], [5.47, 8.9, 11.82], [3.23, 8.6, 12.81], [4.99, 6.97, 13.13], [4.98, 9.91, 13.86], [6.98, 8.48, 14.02], [2.72, 7.0, 14.52], [4.9, 5.62, 15.17], [4.9, 8.09, 15.53], [6.96, 6.81, 16.16], [6.96, 9.24, 16.57], [2.84, 7.85, 17.02], [4.91, 6.5, 17.55], [4.91, 8.96, 17.98], [6.98, 7.62, 18.52], [2.87, 6.23, 18.97], [4.93, 4.84, 19.46], [4.93, 7.34, 19.95], [4.93, 9.82, 20.38], [7.0, 8.46, 20.92], [2.9, 7.02, 21.43], [4.93, 5.63, 21.8], [4.95, 8.22, 22.33], [13.63, 8.4, 2.5], [11.59, 9.8, 3.01], [11.56, 7.31, 3.41], [9.51, 8.64, 3.96], [9.52, 6.19, 4.38], [13.64, 7.58, 4.89], [11.58, 8.96, 5.36], [11.58, 6.47, 5.81], [9.52, 7.84, 6.32], [13.65, 9.23, 6.8], [11.59, 10.62, 7.27], [11.58, 8.13, 7.74], [11.58, 5.64, 8.16], [9.51, 7.0, 8.72], [13.63, 8.41, 9.24], [11.59, 9.83, 9.61], [11.55, 7.27, 10.09], [9.49, 8.68, 10.52], [9.6, 6.27, 11.31], [13.48, 7.47, 11.65], [11.57, 8.98, 11.82], [9.18, 8.56, 12.86], [11.1, 7.13, 13.25], [11.12, 9.88, 13.89], [13.1, 8.46, 14.14], [9.04, 7.18, 14.81], [11.15, 5.66, 15.21], [11.12, 8.16, 15.66], [13.18, 6.8, 16.16], [13.15, 9.25, 16.64], [9.04, 7.9, 17.13], [11.1, 6.5, 17.56], [11.1, 9.0, 18.04], [13.17, 7.61, 18.52], [9.06, 6.22, 18.99], [11.12, 4.82, 19.44], [11.12, 7.34, 19.95], [11.13, 9.83, 20.39], [13.2, 8.45, 20.91], [9.1, 7.03, 21.44], [11.12, 5.63, 21.79], [11.15, 8.22, 22.33], [-1.17, 4.83, 12.88]]}, "run_times": ["search for forms and paths on the learned potential PET-MAD, 15 runs (107 to 201 atoms): 2 to 5,897 s each on 8 vCPUs (AMD EPYC, Intel Xeon).", "search for forms and paths on the learned potential PET-MAD, 2 runs (199 to 201 atoms): 2,778 to 5,631 s each on 16 vCPUs (AMD EPYC, Intel Xeon).", "force constants on the learned potential PET-MAD, from which DFT's optimiser starts, 9 runs (199 to 201 atoms): 61 to 317 s each on 8 vCPUs (AMD EPYC, Intel Xeon).", "r²SCAN relaxations of forms, paths and saddles in the DFT code, 11 runs (199 to 201 atoms): 13 to 99 s each on one H100.", "r²SCAN single point, with a search for lower electronic states, in the DFT code, 15 runs (199 to 201 atoms): 65 to 87 s each on one H100.", "PBEsol stresses of the perfect crystal, for its lattice, in the DFT code (1 atoms): 4 s on 16 vCPUs (AMD EPYC).", "PBEsol single point, with a search for lower electronic states, in the DFT code, 6 runs (199 to 201 atoms): 31 to 34 s each on one H100.", "RPBE stresses of the perfect crystal, for its lattice, in the DFT code (1 atoms): 5 s on 16 vCPUs (AMD EPYC).", "RPBE single point, with a search for lower electronic states, in the DFT code, 5 runs (199 to 201 atoms): 33 to 41 s each on one H100.", "RPBE single point, with a search for lower electronic states, in the DFT code (200 atoms): 35 s on one H200.", "r²SCAN relaxations of forms, paths and saddles in the DFT code, 5 runs (107 to 108 atoms): 112 to 217 s each on 8 vCPUs (AMD EPYC).", "r²SCAN single point, with a search for lower electronic states, in the DFT code, 5 runs (107 to 108 atoms): 30 to 40 s each on one H200.", "PBEsol single point, with a search for lower electronic states, in the DFT code, 4 runs (107 to 108 atoms): 311 to 349 s each on 8 vCPUs (AMD EPYC).", "RPBE single point, with a search for lower electronic states, in the DFT code, 4 runs (107 to 108 atoms): 305 to 349 s each on 8 vCPUs (AMD EPYC).", "r²SCAN single point, with a search for lower electronic states, in the DFT code (108 atoms): 371 s on 16 vCPUs (AMD EPYC)."]}